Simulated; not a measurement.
{"formula": "K2ZnP4O12", "space_group": "Cc", "property": "orbital make-up of the electronic states", "method": {"name": "r²SCAN, with Löwdin's projections of the states", "program": "our DFT code", "known_error": "In our tests on 61 crystals, our DFT code and VASP agreed within 0.05 eV on a centre and 1 point on a share nine times in ten, but another choice of orbitals often changes a share by 10 to 60% of itself, and typically moves a centre by 0.1 eV, or by 0.3 for an early metal's d and 0.7 for a metal's p."}, "notes": ["Our DFT code projects the states on free atoms' orbitals, made orthogonal by Löwdin's method, and our own script averages over energy, so counts and shares are approximate.", "A shell's centre is the mean energy of the middle 80% of its filled states, over all its element's atoms, and its marks are the means around their 10% and 90% points. Its count includes its share of the bonds, so a formally empty shell has one too.", "In our tests against measurement (in arXiv:1505.05245 and arXiv:2007.11150), r²SCAN put the d states of Zn and Cd 1.6 to 3.2 eV too high.", "Energies are from the valence-band top, and states are counted down to −12 eV, or −17 for K 3p and Zn 3d. A shell may have gaps between its marks, so its centre is a mean and needn't be a level. Weight in a distant band can pull a mark far out, and the centre too.", "The shares of the highest filled and the lowest empty state are means over any states that are degenerate with them. Those within 0.3 eV can differ, since a flatter band nearby can outweigh that state.", "The remaining notes are on the crystal's structure and ground state.", "The gap in r²SCAN is typically 20 to 30% too narrow, by our tests."], "caution": "Some of these results are doubtful; see the notes after them.", "values": {"filled_shells": {"K 3p": {"electrons_per_atom": 6.0, "centre_eV": -10.58, "lower_mark_eV": -10.9, "upper_mark_eV": -10.3}, "Zn 3d": {"electrons_per_atom": 10.0, "centre_eV": -3.26, "lower_mark_eV": -4.8, "upper_mark_eV": -1.3}, "P 3p": {"electrons_per_atom": 1.1, "centre_eV": -5.59, "lower_mark_eV": -10.1, "upper_mark_eV": -1.7}, "O 2p": {"electrons_per_atom": 5.1, "centre_eV": -2.78, "lower_mark_eV": -7.2, "upper_mark_eV": -0.5}}, "shares_within_0.3_eV_of_the_valence_band_top_percent": {"O 2p": 85, "Zn 3d": 12, "P 3p": 1, "the rest": 2}, "shares_within_0.3_eV_of_the_conduction_band_bottom_percent": {"O 2p": 4, "P 3p": 1, "the rest": 95}, "shares_of_the_highest_filled_state_percent": {"O 2p": 83, "Zn 3d": 14, "P 3p": 1, "the rest": 2}, "shares_of_the_lowest_empty_state_percent": {"O 2p": 3, "the rest": 97}}, "structure": {"cell": {"a": 11.106, "b": 12.519, "c": 7.651, "beta": 102.7}, "sites": [["K", "4a", 0, 0.1261, 0], ["K", "4a", 0.2001, 0.3655, 0.8337], ["Zn", "4a", 0.367, 0.1553, 0.1684], ["P", "4a", 0.0316, 0.1599, 0.494], ["P", "4a", 0.1867, 0.3114, 0.3394], ["P", "4a", 0.2587, 0.0736, 0.7567], ["P", "4a", 0.4795, 0.0765, 0.6011], ["O", "4a", 0.0019, 0.2368, 0.6282], ["O", "4a", 0.0834, 0.2216, 0.3407], ["O", "4a", 0.1016, 0.4115, 0.2581], ["O", "4a", 0.1482, 0.0897, 0.5868], ["O", "4a", 0.2382, 0.142, 0.9075], ["O", "4a", 0.2559, 0.3407, 0.5203], ["O", "4a", 0.2567, 0.2787, 0.2014], ["O", "4a", 0.27, 0.0444, 0.2788], ["O", "4a", 0.3737, 0.1234, 0.6909], ["O", "4a", 0.4379, 0.4161, 0.8983], ["O", "4a", 0.4673, 0.0411, 0.0743], ["O", "4a", 0.4893, 0.1489, 0.4497]], "relaxed_in": "r²SCAN", "starting_structure": "a calculated one from the Materials Project"}, "ground_state": {"method": "r²SCAN", "program": "our DFT code", "energy_above_hull_meV_per_atom": 5, "magnetic_order": "none"}, "notes_on_the_results": {"notes": ["What a shell has below the lowest energy that is counted, as in the 2s bands of N, O and F, is left out, so its count can be short. That limit may run through a band here, so the marks and centres of P 3p may depend on it.", "The highest energy at which K 3p holds most of the states is −10.18 eV, with no empty range between that and the next filled states.", "The rest of the states lies in shells that aren't named, such as most elements' outer s, or in no orbital, as between the atoms. At the conduction-band bottom it is so large that the named shells are a poor description. Most metals' empty p shells aren't projected on, so their neighbours' counts and shares take in part of that weight."]}, "run_times": {"this_property": ["Our DFT code, r²SCAN single point with density of states (38 atoms, 36 k-points, 392-point k-mesh for the density of states): 2.3 min on 16 vCPUs (AMD EPYC)."]}}